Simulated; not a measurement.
{"formula": "Na2PbPuSe4", "space_group": "P2/m", "property": "refractive index and optical absorption", "method": {"name": "r²SCAN+rVV10 by independent particles, moved to HSE06's gap, without excitons, local fields, phonons or spin–orbit coupling", "program": "dft", "known_error": "We have no test on magnets, and in our tests on 54 other crystals with direct gaps over 1.2 eV, it missed the refractive index measured below the gap by 3% on average."}, "notes": ["In a magnet one shift for all transitions is crude, and those within an ion's own shell, which colour many such crystals, are missing. With Pb and Pu, spin–orbit coupling could lower the edge by anything from almost nothing to about 1.2 eV, and no value from this spectrum is corrected for that. If p, d or f levels of Pb and Pu form a band edge, spin–orbit coupling mixes them, which can brighten a weak or forbidden transition, though not one that parity forbids. r²SCAN+rVV10 misplaces the f levels of Pu, so the transitions from or to them are unreliable.", "Spin–orbit coupling, which is left out, splits a partly filled f shell, and may change the gap and this spectrum markedly.", "The onsets share the error of HSE06's gap. We have no test on such magnets, and in our tests on four magnetic dioxides of actinides HSE06 missed the measured gap by 0.3 eV on average.", "The remaining notes are on the crystal's structure and ground state.", "A partly filled 5f shell has several states in r²SCAN, and a calculation can end in one that is up to 0.1 eV per atom above the lowest, with another gap and another ranking of the magnetic orders.", "r²SCAN puts the filled 5f levels of plutonium too high and the empty ones too low, so the real gap may be much wider than r²SCAN's.", "r²SCAN+rVV10 can choose the wrong magnetic order, or give one to a crystal that really has none."], "caution": "Some of these results are doubtful; see the notes after them.", "values": {"refractive_index_at_long_wavelengths": 2.97, "electronic_permittivity": 8.83, "refractive_index_at_589_nm": 2.73, "refractive_index_at_589_nm_by_polarisation": {"at 5° from c": 2.61, "nearly perpendicular to the bc plane": 2.73, "along b": 2.83}, "birefringence_at_long_wavelengths": 0.628, "birefringence_at_589_nm": 0.221, "abbe_number": null, "onset_of_direct_absorption_at_1_per_μm_eV": 0.79, "onset_above_band_gap_eV": 0.14, "onset_of_direct_absorption_at_10_per_μm_eV": 1.73, "direct_absorption_at_589_nm_per_μm": 8.4, "efficiency_of_an_ideal_solar_cell_0.5_μm_thick_by_direct_absorption_percent": 19.0}, "structure": {"cell": {"a": 7.208, "b": 4.233, "c": 7.402, "beta": 109.41}, "sites": [["Na", "1a", 0, 0, 0], ["Na", "1f", 0, 0.5, 0.5], ["Pb", "1e", 0.5, 0.5, 0], ["Pu", "1g", 0.5, 0, 0.5], ["Se", "2m", 0.2613, 0, 0.7309], ["Se", "2n", 0.2664, 0.5, 0.2709]], "relaxed_in": "r²SCAN+rVV10", "starting_structure": "a calculated one from the Alexandria database"}, "ground_state": {"method": "r²SCAN+rVV10", "program": "dft", "energy_above_hull_meV_per_atom": 14, "magnetic_order": "antiferromagnetic"}, "notes_on_the_results": {"notes": ["Every transition is moved up by 0.38 eV, which makes the least direct gap 0.79 eV, as in HSE06. The band gap in HSE06 is 0.65 eV, and without phonons nothing is absorbed between the two.", "The transition across r²SCAN+rVV10's least direct gap is weak: its Kane energy 2|p|²/m is 0.04 eV, as a mean over polarisations. The first transition at that point whose mean Kane energy is 1 eV or more lies 3.02 eV higher.", "The polarisations' onsets lie close together: their spread, from where one reaches 1 per μm to where all do, is 0.01 eV.", "Up to 8 eV, the mean ε₂, smoothed by 0.1 eV, has peaks of 3.8 at 1.1 eV, 2.9 at 1.8 eV and 12 at 4.8 eV.", "Light of 589 nm lies above the direct gap, so the index there is the real part of a complex one, which we haven't tested and which can change fast with the wavelength. The mean index rises by 0.1405 from 656 to 486 nm, for an Abbe number of 12.3, which doesn't count, since the crystal absorbs at or near those wavelengths.", "Sunlight (AM1.5G) offers 61.1 mA/cm² above the band gap of 0.65 eV, of which a film 500 nm thick on a mirror, with no reflection at its front, absorbs 55.0 by direct transitions. With only the radiative loss of a perfect absorber with that gap, a film's efficiency would be 19.0%.", "The remaining notes are on the crystal's structure and ground state.", "The ground state's moments on plutonium are the spins alone, without the orbital moments that spin–orbit coupling brings. The real moments on plutonium, and their order, may be quite different, or they may vanish."]}, "run_times": {"this_property": ["HSE06 single point with band energies, 2 runs (16 atoms, 24 k-points, bands at 8 k-points, spin-polarised): 12 to 18 min each on 16 vCPUs.", "PBEsol+U single point, 2 runs (16 atoms, 6 k-points, spin-polarised): 9 to 56 s each on 4 vCPUs.", "PBEsol+U search for the lowest filling of the orbitals (16 atoms, 6 k-points, spin-polarised, light settings): 3.2 min on 4 vCPUs (Intel Xeon).", "r²SCAN+rVV10 single point with independent-particle optics, 2 runs (16 atoms, 105 k-points, spin-polarised): 4.6 min (1 k-point for the optics, 45 empty bands) and 17 min (101 empty bands, k·p interpolation between the k-points) on 16 vCPUs (Intel Xeon).", "Together these used 14 vCPU-hours."]}}